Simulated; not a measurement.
{"formula": "AlV2O4", "space_group": "I4_1/amd", "property": "vacancy", "of": {"defect": "V vacancy", "charge": 0}, "method": {"name": "r²SCAN+U (U = 1 eV on V) supercell, relaxed in a fixed cell", "program": "dft"}, "notes": ["The remaining notes are on the crystal's structure and ground state.", "r²SCAN+U can choose the wrong magnetic order, or give one to a crystal that really has none."], "caution": "The crystal's structure or ground state is in some doubt; see the notes after the results.", "structure": {"origin_choice": 2, "cell": {"a": 5.807, "c": 8.381}, "sites": [["Al", "4a", 0, 0.75, 0.125], ["V", "8d", 0, 0, 0.5], ["O", "16h", 0, -0.0014, 0.2494]], "relaxed_in": "r²SCAN+U (U = 1 eV on V)", "starting_structure": "a calculated one from the Materials Project"}, "values": {"formation_energy_with_its_atom_put_in_its_element_eV": null, "element_as": null, "change_of_net_moment_muB": null}, "ground_state": {"method": "r²SCAN+U", "program": "dft", "energy_above_hull_meV_per_atom": 0, "magnetic_order": "antiferromagnetic"}, "notes_on_the_results": {"notes": ["Its energy isn't settled. The crystal itself has a lower form, into which the defect lets it relax. With the atom put back, the supercell of 84 atoms relaxes to 4 meV per atom under the crystal, or 0.31 eV in all. There V has moved furthest, by 0.06 Å, and to within 0.1 Å the space group is Cm. In a supercell of 84 atoms that repeats every 10.1 Å, the calculation gave 2.36 eV for the vacancy, against V's fitted energy. The vacancy is set against the supercell relaxed without it, which lies 0.31 eV under the undistorted crystal. The cell's net moment changed by 1.03 μB. A lone vacancy's energy in this crystal may be very different, so nothing here counts as a value. A learned potential (PET-OMat) gave DFT its first guess.", "The remaining notes are on the crystal's structure and ground state.", "The crystal comes out as a metal with its U, which suits insulators: a U favours moments, and an order of charges or orbitals that would open a gap can be missed."]}, "run_times": {"this_property": ["The learned potential PET-OMat, relaxations of a supercell with a vacancy (83 atoms, 1 defect position): 87 s on 16 vCPUs (AMD EPYC).", "r²SCAN+U relaxation in a fixed cell, 4 runs (16 k-points, spin-polarised): from 1.9 min (83 atoms, 6 steps) to 9.2 min (83 atoms, 7 steps) on 16 vCPUs (AMD EPYC), summing to 20 min.", "r²SCAN+U single point (14 atoms, 96 k-points, spin-polarised): 11 s on 4 vCPUs (AMD EPYC).", "r²SCAN+U single point, 3 runs (spin-polarised): from 29 s (14 atoms, 360 k-points) to 6.8 min (84 atoms, 60 k-points) on 16 vCPUs (AMD EPYC), summing to 13 min.", "Together these used 9.1 vCPU-hours.", "Its runs, timed or not, include those on the perfect crystal, but not any shared ones behind its element's energy."]}}